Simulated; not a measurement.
{"formula": "ZnTiO3", "space_group": "R-3", "property": "band gap under pressure", "method": {"name": "r²SCAN, from cells of slightly less and more volume with the shape and atoms relaxed, at 0 K", "program": "dft", "known_error": "In our tests of r²SCAN on nine mostly stiff crystals without moments, the gap's dE/d ln V was on average 1.0 eV from the measured one and its dE/dP 7 meV per GPa, though a soft crystal's error per GPa can be many times that."}, "notes": ["The remaining notes are on the crystal's structure and ground state.", "In a wide-gap oxide of Ti, V, Nb, Ta, Mo or W, the gap in r²SCAN is typically 0 to 15% below the measured edge of absorption, by our tests."], "caution": "Some of these results are doubtful; see the notes after them.", "structure": {"cell": {"a": 5.071, "c": 13.872}, "sites": [["Zn", "6c", 0, 0, 0.1393], ["Ti", "6c", 0, 0, 0.3541], ["O", "18f", 0.0164, 0.3702, 0.9209]], "relaxed_in": "r²SCAN", "starting_structure": "a calculated one from the Materials Project"}, "values": {"gap_slope_with_pressure_meV_per_GPa": 2.2, "gap_slope_with_log_volume_eV": -0.43, "least_direct_gap_slope_with_log_volume_eV": -0.45, "hydrostatic_bulk_modulus_GPa": 191}, "ground_state": {"method": "r²SCAN", "program": "dft", "energy_above_hull_meV_per_atom": 9, "band_gap_eV": 3.48, "magnetic_order": "none"}, "notes_on_the_results": {"notes": ["With 2% less and more volume (steps of 0.02 in ln V), and the shape and atoms relaxed, the pressure changes by +4.00 and −3.64 GPa, which is a bulk modulus of 191 GPa. Each 1% of volume changes a by 0.26% and c by 0.48%.", "The r²SCAN gap changes by +9 meV when squeezed and by −9 meV when stretched, so dE/d ln V is −0.43 eV and dE/dP is 2.2 meV per GPa.", "The least direct gap changes by +9 meV when squeezed and by −9 meV when stretched, so its dE/d ln V is −0.45 eV and its dE/dP is 2.3 meV per GPa.", "A slope of under 1 eV in the volume is within the method's error, so even its sign is unsure.", "The remaining notes are on the crystal's structure and ground state.", "Only estimates put some other structures of this formula higher, so one may still be lower. They rest partly on a stored DFT result in the DFT code's r²SCAN, and partly on structures that a learned potential relaxed, and DFT didn't."]}, "run_times": {"this_property": ["r²SCAN relaxation in a fixed cell, 5 runs (10 atoms, 432 k-points): from 7 s (3 steps) to 31 s (6 steps) on 16 vCPUs, summing to 71 s.", "r²SCAN single point with band energies, 3 runs (10 atoms, 98 k-points): from 10 s (bands at 45 k-points) to 10 s (bands at 41 k-points) on 4 vCPUs (AMD EPYC), summing to 30 s.", "Together these used 21 vCPU-minutes."]}}